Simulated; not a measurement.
{"formula": "MgPtGa", "space_group": "P6_3/mmc", "property": "Bader charges", "method": {"name": "r²SCAN, with Bader's analysis of the density", "program": "our DFT code", "known_error": "In our tests on over 100 crystals, our DFT code's and VASP's mean charges of an element differed by 0.01 e in the median, and by about 0.3 e at most, in perchlorates, where our DFT code's match a calculation with all the electrons."}, "notes": ["A Bader charge is not an oxidation state: in a salt it's usually smaller, and in an alloy it also counts how the atoms share the space.", "Our own script averages the atoms' charges, and gives any maximum of the density on a bond between two like atoms of a non-metal or metalloid to those atoms.", "Electrons between the atoms, as in an electride, count as an atom's unless the density has a maximum there.", "The values leave out spin–orbit coupling."], "caution": "The crystal's structure or ground state is in some doubt; see the notes after the results.", "structure": {"cell": {"a": 4.37, "c": 5.873}, "sites": [["Mg", "2a", 0, 0, 0], ["Pt", "2c", "1/3", "2/3", 0.25], ["Ga", "2d", "1/3", "2/3", 0.75]], "relaxed_in": "r²SCAN", "starting_structure": "a calculated one from the Alexandria database"}, "values": {"mean_charges_e": {"Mg": 1.63, "Pt": -1.86, "Ga": 0.23}, "mean_basin_volumes_Å3": {"Mg": 5.6, "Pt": 27.6, "Ga": 15.3}}, "ground_state": {"method": "r²SCAN", "program": "our DFT code", "energy_above_hull_meV_per_atom": 54, "magnetic_order": "none"}, "notes_on_the_results": {"notes": ["The remaining notes are on the crystal's structure and ground state.", "The crystal lies 54 meV per atom above another structure of this formula, one built by analogy with a form of CaPtGa, in space group Pnma."]}, "run_times": {"this_property": ["Our DFT code, r²SCAN single point with Bader charges (6 atoms, 1,296 k-points): 17 s on 4 vCPUs (Intel Xeon)."]}}